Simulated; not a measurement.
{"formula": "Na2HgSiS4", "space_group": "I-4", "property": "orbital make-up of the electronic states", "method": {"name": "r²SCAN+rVV10, with Löwdin's projections of the states", "program": "our DFT code", "known_error": "In our tests on 61 crystals, our DFT code and VASP agreed within 0.05 eV on a centre and 1 point on a share nine times in ten, but another choice of orbitals often changes a share by 10 to 60% of itself, and typically moves a centre by 0.1 eV, or by 0.3 for an early metal's d and 0.7 for a metal's p."}, "notes": ["Our DFT code projects the states on free atoms' orbitals, made orthogonal by Löwdin's method, and our own script averages over energy, so counts and shares are approximate.", "A shell's centre is the mean energy of the middle 80% of its filled states, over all its element's atoms, and its marks are the means around their 10% and 90% points. Its count includes its share of the bonds, so a formally empty shell has one too.", "Energies are from the valence-band top, and states are counted down to −17 eV. A shell may have gaps between its marks, so its centre is a mean and needn't be a level. Weight in a distant band can pull a mark far out, and the centre too.", "The shares of the highest filled and the lowest empty state are means over any states that are degenerate with them. Those within 0.3 eV can differ, since a flatter band nearby can outweigh that state.", "These states are calculated without spin–orbit coupling, which would split Hg 5d.", "The remaining notes are on the crystal's structure and ground state.", "The gap in r²SCAN+rVV10 is typically 20 to 30% too narrow, by our tests."], "caution": "Some of these results are doubtful; see the notes after them.", "structure": {"cell": {"a": 6.337, "c": 9.466}, "sites": [["Na", "2a", 0, 0, 0], ["Na", "2c", 0, 0.5, 0.25], ["Hg", "2b", 0, 0, 0.5], ["Si", "2d", 0, 0.5, 0.75], ["S", "8g", 0.1954, 0.2881, 0.6345]], "relaxed_in": "r²SCAN+rVV10", "starting_structure": "a calculated one, made by putting other elements into a structure from the Materials Project or the Crystallography Open Database and relaxing it with the learned potential PET-OMat"}, "values": {"filled_shells": {"Hg 5d": {"electrons_per_atom": 9.9, "centre_eV": -5.97, "lower_mark_eV": -6.5, "upper_mark_eV": -4.2}, "Si 3p": {"electrons_per_atom": 2.2, "centre_eV": null, "lower_mark_eV": null, "upper_mark_eV": -2.7}, "S 3p": {"electrons_per_atom": 4.9, "centre_eV": -1.95, "lower_mark_eV": -5.2, "upper_mark_eV": -0.4}}, "shares_within_0.3_eV_of_the_valence_band_top_percent": {"S 3p": 91, "Hg 5d": 6, "the rest": 3}, "shares_within_0.3_eV_of_the_conduction_band_bottom_percent": {"S 3p": 22, "the rest": 77}, "shares_of_the_highest_filled_state_percent": {"S 3p": 92, "Hg 5d": 5, "Si 3p": 1, "the rest": 2}, "shares_of_the_lowest_empty_state_percent": {"S 3p": 17, "the rest": 83}}, "ground_state": {"method": "r²SCAN+rVV10", "program": "our DFT code", "energy_above_hull_meV_per_atom": 35, "magnetic_order": "none"}, "notes_on_the_results": {"notes": ["Part of Si 3p lies far down, among the s bands, which pull its lower mark down to −12.2 eV, and can pull its centre too, which comes out at −6.57 eV, so neither is given as a value.", "The rest of the states lies in shells that aren't named, such as most elements' outer s, or in no orbital, as between the atoms. At the conduction-band bottom it is so large that the named shells are a poor description. Most metals' empty p shells aren't projected on, so their neighbours' counts and shares take in part of that weight.", "The remaining notes are on the crystal's structure and ground state.", "The crystal's relaxation began in space group C2 with 8 atoms in the primitive cell, and ended within 0.03 Å of the higher symmetry of space group I-4."]}, "run_times": {"this_property": ["Our DFT code, r²SCAN+rVV10 single point with density of states (8 atoms, 6×6×6 k-mesh, 12×12×12 k-mesh for the density of states): 21 s on 16 vCPUs (AMD EPYC)."]}}